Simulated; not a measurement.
{"formula": "CuNb13O33", "space_group": "C2/m", "property": "point defect", "of": {"defect": "interstitial Nb"}, "method": {"name": "HSE06 supercell at one k-point, with the atoms held where r²SCAN left them after a search in PBEsol, and corrected for its size", "program": "VASP 6.6.1, with our DFT code for the band gap and the permittivities, and pydefect 0.10.1 for the correction"}, "notes": ["Only its likeliest places were calculated, so a lower one may have been missed. Only the nearest neighbours are listed, so longer bonds may be left out.", "The remaining notes are on the crystal's structure and ground state.", "r²SCAN binds monovalent Cu in oxides too weakly against divalent Cu and the metal, by about 0.1 eV for each Cu atom in our test against measurement. So it makes Cu₂O unstable against CuO and Cu, though the real one is stable.", "r²SCAN puts Cu's and Ag's filled d levels too high, so such a compound's gap is typically 0.8 to 1.5 eV too narrow, and can close."], "caution": "Some of these results are doubtful; see the notes after them.", "values": {"host_band_gap_eV": 1.97, "stable_charges": null, "transition_levels": [{"charges": "+5/+4", "above_valence_band_eV": null, "below_conduction_band_eV": null}, {"charges": "+4/+3", "above_valence_band_eV": null, "below_conduction_band_eV": null}, {"charges": "+3/+2", "above_valence_band_eV": null, "below_conduction_band_eV": null}, {"charges": "+2/+1", "above_valence_band_eV": null, "below_conduction_band_eV": null}, {"charges": "+1/0", "above_valence_band_eV": null, "below_conduction_band_eV": null}]}, "structure": {"cell": {"a": 22.619, "b": 3.811, "c": 15.502, "beta": 91.55}, "sites": [["Cu", "2a", 0, 0, 0], ["Nb", "2c", 0, 0, 0.5], ["Nb", "4i", 0.0694, 0, 0.7285], ["Nb", "4i", 0.088, 0, 0.1805], ["Nb", "4i", 0.1389, 0, 0.9665], ["Nb", "4i", 0.156, 0, 0.4082], ["Nb", "4i", 0.2242, 0, 0.6384], ["Nb", "4i", 0.2927, 0, 0.8726], ["O", "2d", 0, 0.5, 0.5], ["O", "4i", 0.0125, 0, 0.2116], ["O", "4i", 0.0345, 0, 0.6198], ["O", "4i", 0.0731, 0, 0.0486], ["O", "4i", 0.0825, 0, 0.4531], ["O", "4i", 0.102, 0, 0.8649], ["O", "4i", 0.129, 0, 0.2896], ["O", "4i", 0.1526, 0, 0.6931], ["O", "4i", 0.1821, 0, 0.113], ["O", "4i", 0.1959, 0, 0.5267], ["O", "4i", 0.2235, 0, 0.9307], ["O", "4i", 0.2512, 0, 0.3624], ["O", "4i", 0.2664, 0, 0.7637], ["O", "4i", 0.3201, 0, 0.5989], ["O", "4i", 0.3456, 0, 0.0028], ["O", "4i", 0.3884, 0, 0.8336], ["O", "4i", 0.4294, 0, 0.2536]], "relaxed_in": "r²SCAN", "starting_structure": "a measured one from the Crystallography Open Database"}, "ground_state": {"method": "r²SCAN", "program": "our DFT code", "energy_above_hull_meV_per_atom": 3, "magnetic_order": "none"}, "notes_on_the_results": {"notes": ["By its imaginary polar vibration the perfect crystal would distort at 0 K, and these numbers are for the undistorted form.", "Charges from +5 to +1 were calculated, in a supercell of 141 atoms whose images lie 11.4 Å apart. There, at one mean-value k-point, away from Γ, VASP relaxed nine defect structures with PBEsol, and then, with r²SCAN, the best at each charge that the defect held. A relaxation stops, often at its first step in the second functional, once it is predicted to gain under 4 meV more in the first or 8 meV in the second, and that gain is counted. One that runs out of steps may have up to 50 meV left. The size correction (after Kumagai and Oba) uses a static permittivity taken as 42 to over 200 by axis. In our DFT code's perturbation theory with r²SCAN a polar vibration is imaginary, at 131i cm⁻¹, so the crystal has no static permittivity of its own, and that vibration is taken as real and very soft.", "VASP then ran HSE06 on two of the defect's structures and on the perfect cell, with the atoms held. Those are the states that were stable in r²SCAN or might become so, with any other spin that lay lowest in PBEsol but that neither of the two could hold, and the hybrid hasn't tested any other charge. The valence-band top is the perfect cell's highest level, moved by r²SCAN's step from its k-point to the true top, and the gap of 2.0 eV is HSE06's by our DFT code.", "As the Fermi level rises through the gap, the defect's charge seems to go from +5 to +4, then +3, then +2, then +1, then 0. (+5/+4) isn't settled: at a charge of +4, not every starting structure settled in the search for a distortion that traps its electron. (+4/+3) isn't settled: at a charge of +4, not every starting structure settled in the search for a distortion that traps its electron. (+3/+2) isn't settled: at a charge of +3, a further electron may well be held like the one before it, but this method can't show by how much. (+2/+1) isn't settled: at a charge of +2, a further electron may well be held like the one before it, but this method can't show by how much. (+1/0) isn't settled: at a charge of +1, a further electron may well be held like the one before it, but this method can't show by how much. It isn't known whether the defect can turn negative.", "Counting from the valence-band top, the study from r²SCAN's energies, in the same gap, has (+5/+4) not settled; (+4/+3) not settled; (+3/+2) not settled; (+2/+1) not settled; (+1/0) not settled. Not all of that study's levels are settled.", "At a charge of +5, it has 7 O at 1.94 to 2.36 Å, and 3 O atoms have moved 0.6 to 0.8 Å towards it.", "In HSE06 some of the charge is in a band at a charge of +4, so that state is left out.", "Where Nb has a partly filled d or f shell, its levels are less sure, since its structures and spins come from semilocal functionals, and a hybrid too can misplace such a shell. At a charge of +5 the correction for the cell's size is 0.6 eV. It takes the charge as a point, and hasn't been tested here at so high a charge, so what rests on that state is less sure than usual.", "These further numbers aren't settled. A state at a charge of +4 isn't counted, since some of the charge is in a band. If it is counted, then by HSE06's own states, at +5 and +4, (+5/+4) lies 0.10 eV inside the conduction band. The energy of so spread an electron depends on the cell. At its one k-point, the perfect crystal's lowest empty level lies 0.04 eV above the conduction-band bottom, and the electron gains up to 0.07 eV by exchange with itself."], "on_the_method": {"known_error": "This sort of defect wasn't checked systematically, but donors' levels deeper than 0.1 eV were 0.3 eV from measured ones on average, and anion vacancies' 0.5 eV."}}, "run_times": {"this_property": ["Our DFT code, r²SCAN single point (47 atoms, 20 k-points): 11 s on 16 vCPUs (AMD EPYC).", "Our DFT code, HSE06 single point with band energies (47 atoms, 20 k-points, bands at 3 k-points): 8.5 min on 32 vCPUs (Intel Xeon).", "Our DFT code, r²SCAN single point with band energies (47 atoms, 40 k-points, bands at 4 k-points): 11 s on 16 vCPUs (AMD EPYC).", "Our DFT code, r²SCAN DFPT Γ-point phonons, permittivity and Born charges with their ground state (47 atoms, 40 k-points, further k-points of its own for the field's response): 9.4 min on 16 vCPUs (AMD EPYC).", "pydefect, finite-size charge corrections, 22 runs: 2 to 7 s each on 4 vCPUs, summing to 91 s.", "Its runs, timed or not, include those on the perfect crystal, and the semilocal search for the defect's structures."]}}